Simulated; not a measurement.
{"formula": "InMoO4", "space_group": "Cmmm", "property": "Bader charges", "method": {"name": "r²SCAN+U (U = 2.7 eV on Mo), with Bader's analysis of the density", "program": "our DFT code", "known_error": "In our tests on over 100 crystals, our DFT code's and VASP's mean charges of an element differed by 0.01 e in the median, and by about 0.3 e at most, in perchlorates, where our DFT code's match a calculation with all the electrons."}, "notes": ["A Bader charge is not an oxidation state: in a salt it's usually smaller, and in an alloy it also counts how the atoms share the space.", "Our own script averages the atoms' charges, and gives any maximum of the density on a bond between two like atoms of a non-metal or metalloid to those atoms.", "The remaining notes are on the crystal's structure and ground state.", "The gap in r²SCAN+U may be too narrow, but a U on Mo or W can also open a gap in a crystal that is really a metal.", "r²SCAN+U can choose the wrong magnetic order, or give one to a crystal that really has none.", "A U can give moments to a compound with one d electron that really has none, as it does the metal SrVO₃, and VO₂, whose ions really pair."], "caution": "The crystal's structure or ground state is in some doubt; see the notes after the results.", "structure": {"cell": {"a": 6.645, "b": 6.782, "c": 3.209}, "sites": [["In", "2a", 0, 0, 0], ["Mo", "2c", 0.5, 0, 0.5], ["O", "4h", 0.2156, 0, 0.5], ["O", "4i", 0, 0.3165, 0]], "relaxed_in": "r²SCAN+U (U = 2.7 eV on Mo)", "starting_structure": "a calculated one from the Alexandria database"}, "values": {"mean_charges_e": {"In": 2.04, "Mo": 2.7, "O": -1.18}, "mean_basin_volumes_Å3": {"In": 11.3, "Mo": 9.7, "O": 12.8}}, "ground_state": {"method": "r²SCAN+U", "program": "our DFT code", "energy_above_hull_meV_per_atom": 8, "magnetic_order": "ferromagnetic", "kind_of_order_is_decided_in_this_method": false}, "notes_on_the_results": {"notes": ["The remaining notes are on the crystal's structure and ground state.", "The magnetic order is undecided, since the lowest states are too close to rank with confidence.", "The gap depends on the order: in r²SCAN+U and on the same k-points, another state, with opposed spins and no net moment, has a gap that is 0.22 eV wider.", "A U works against bonds between atoms of Mo or W, and favours moments in their place: in our tests with r²SCAN, it removed the pairs of MoO₂'s measured structure, and took the real La₂Mo₂O₇ from 9 to 67 meV per atom above the hull. Here such atoms have moments and lie near enough to bond, so those moments, the structure and any gap may be false, and the crystal may seem more stable than it is."]}, "run_times": {"this_property": ["Our DFT code, r²SCAN+U single point with Bader charges (6 atoms, 512 k-points, spin-polarised): 12 s on 4 vCPUs (AMD EPYC)."]}}